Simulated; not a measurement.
{"series": "Al adatoms on Al(111), under strain", "what_changes": "the biaxial strain", "about": "These values are gathered from the members' own records, and the series may have further members that aren't given here. A pair of members is compared in the methods that have both. The methods disagree on it if two put it in opposite orders, each by more than any stated margin, and it's otherwise too close to tell if one is within that margin. Signs are counted likewise. A percentage is null where the mean size is within the margin. Agreement between methods doesn't show that they're right.", "quantities": [{"quantity": "barrier for hopping, in the easiest direction, in eV", "methods_and_checks": [{"for": ["3% of biaxial compression", "1.5% of biaxial compression", "1.5% of biaxial tension", "3% of biaxial tension"], "about": "Plane-wave PAW in the DFT code. Sites and paths were searched on a learned potential that was corrected to each member's first method, and were converged in every semilocal one, while any hybrid's values are single points. A barrier for hopping is the highest saddle on the lowest route that was found from the adatom's lowest site to a copy of it, less that site's energy. On flat faces, mostly of metals, r²SCAN+rVV10's barriers have a median error of 26% against 87 measurements, which misses our mark of 20%. No strained, capped, alloyed or partly covered metal was among them."}, {"for": ["no strain"], "about": "Plane-wave PAW in the DFT code. Sites and paths were searched on a learned potential that was corrected to each member's first method, and were converged in every semilocal one, while any hybrid's values are single points. A barrier for hopping is the highest saddle on the lowest route that was found from the adatom's lowest site to a copy of it, less that site's energy. On flat faces, mostly of metals, r²SCAN+rVV10's barriers have a median error of 26% against 87 measurements, which misses our mark of 20%."}], "members": [{"member": "3% of biaxial compression", "r²SCAN+rVV10": 0.029, "PBEsol": 0.015, "RPBE": 0.015}, {"member": "1.5% of biaxial compression", "r²SCAN+rVV10": 0.036, "PBEsol": 0.026, "RPBE": 0.028}, {"member": "no strain", "r²SCAN+rVV10": 0.049, "PBEsol": 0.038, "RPBE": 0.038}, {"member": "1.5% of biaxial tension", "r²SCAN+rVV10": 0.055, "PBEsol": 0.039, "RPBE": 0.041}, {"member": "3% of biaxial tension", "r²SCAN+rVV10": 0.057, "PBEsol": 0.049, "RPBE": 0.056}], "agreement": {"margin": 0.02, "all methods": {"on_each_member's_sign": {"agree": 4, "disagree": 0, "too_close_to_tell": 1}, "on_each_pair's_order": {"agree": 3, "disagree": 0, "too_close_to_tell": 7}}, "PBEsol against r²SCAN+rVV10": {"on_each_member's_sign": {"agree": 4, "disagree": 0, "too_close_to_tell": 1}, "on_each_pair's_order": {"agree": 3, "disagree": 0, "too_close_to_tell": 7}, "mean_difference": -0.0118, "mean_absolute_difference_as_percent_of_the_mean_size": 26.1, "mean_absolute_difference_in_changes_between_members_as_percent_of_their_mean_size": null}, "RPBE against r²SCAN+rVV10": {"on_each_member's_sign": {"agree": 4, "disagree": 0, "too_close_to_tell": 1}, "on_each_pair's_order": {"agree": 3, "disagree": 0, "too_close_to_tell": 7}, "mean_difference": -0.0096, "mean_absolute_difference_as_percent_of_the_mean_size": 21.2, "mean_absolute_difference_in_changes_between_members_as_percent_of_their_mean_size": null}}}, {"quantity": "adsorption energy, in eV", "methods_and_checks": ["Plane-wave PAW in the DFT code. Sites and paths were searched on a learned potential that was corrected to each member's first method, and were converged in every semilocal one, while any hybrid's values are single points. An adsorption energy is from the clean slab and the free atom, and is negative where the atom binds. Against 26 measured adsorption energies of metal atoms, nearly all on metals, r²SCAN+rVV10's median error is 26% (0.53 eV; always guessing the measured median gives 15%), and it binds too strongly in 21. That misses our mark of 10%."], "members": [{"member": "3% of biaxial compression", "r²SCAN+rVV10": -2.594, "PBEsol": -2.746, "RPBE": -2.24}, {"member": "1.5% of biaxial compression", "r²SCAN+rVV10": -2.732, "PBEsol": -2.885, "RPBE": -2.389}, {"member": "no strain", "r²SCAN+rVV10": -2.866, "PBEsol": -2.974, "RPBE": -2.454}, {"member": "1.5% of biaxial tension", "r²SCAN+rVV10": -2.931, "PBEsol": -3.027, "RPBE": -2.539}, {"member": "3% of biaxial tension", "r²SCAN+rVV10": -3.055, "PBEsol": -3.154, "RPBE": -2.664}], "agreement": {"margin": 0.02, "all methods": {"on_each_member's_sign": {"agree": 5, "disagree": 0}, "on_each_pair's_order": {"agree": 10, "disagree": 0}}, "PBEsol against r²SCAN+rVV10": {"on_each_member's_sign": {"agree": 5, "disagree": 0}, "on_each_pair's_order": {"agree": 10, "disagree": 0}, "mean_difference": -0.122, "mean_absolute_difference_as_percent_of_the_mean_size": 4.3, "mean_absolute_difference_in_changes_between_members_as_percent_of_their_mean_size": 14.9}, "RPBE against r²SCAN+rVV10": {"on_each_member's_sign": {"agree": 5, "disagree": 0}, "on_each_pair's_order": {"agree": 10, "disagree": 0}, "mean_difference": 0.378, "mean_absolute_difference_as_percent_of_the_mean_size": 13.3, "mean_absolute_difference_in_changes_between_members_as_percent_of_their_mean_size": 15.7}}}]}